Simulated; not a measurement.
{"formula": "Mn4NiPd5", "space_group": "C2/m", "property": "electric field gradients and quadrupole couplings", "method": {"name": "r²SCAN", "program": "our DFT code", "known_error": "In our tests on 74 crystals, none a known magnet or with a U, 83 quadrupole couplings lay typically 10% from the measured ones, but small ones can be far off, and in four salts with nearly degenerate d orbitals Fe's Mössbauer splittings were mostly 1.6 to 3 times too large."}, "notes": ["The gradients are for atoms at rest. Vzz is the tensor's principal value of largest size. A coupling is the size of eQVzz/h, for the isotope's tabulated quadrupole moment Q (Stone, IAEA, INDC(NDS)-0833, 2021). A site's number counts its element's sites in the structure's order.", "The gradient at Ni is less sure than the known error says. In our repeats of gradients over 0.3 × 10²¹ V/m² that passed our other checks, our DFT code's and VASP's sizes differed by over a quarter at 17 of 48 sites of Ni and 12 of 44 of Ir, against 4% of all others.", "The gradients are those of the magnetic state, whose order, uneven filling of the orbitals or slight distortion can give a site a gradient or an asymmetry that the structure's symmetry forbids. Where it makes a site's atoms differ, the largest is given. An NQR line leaves out the hyperfine field of that order, which would split it.", "The remaining notes are on the crystal's structure and ground state.", "r²SCAN can give a metal moments that are too large, or that the real one lacks, and can choose the wrong order.", "r²SCAN's large moments on Mn made several metals' volumes over 5% too large in our tests."], "caution": "Some of these results are doubtful; see the notes after them.", "structure": {"cell": {"a": 13.89, "b": 3.953, "c": 5.374, "beta": 104.08}, "sites": [["Mn", "4i", 0.196, 0, 0.1078], ["Mn", "4i", 0.4066, 0, 0.6875], ["Ni", "2a", 0, 0, 0], ["Pd", "2c", 0, 0, 0.5], ["Pd", "4i", 0.2038, 0, 0.6126], ["Pd", "4i", 0.3977, 0, 0.1726]], "relaxed_in": "r²SCAN", "starting_structure": "a calculated one from the Alexandria database"}, "values": {"sites": {"Mn1": {"Vzz_1e21_V_per_m2": 1.87, "asymmetry": 0.63, "Vzz_axis": "at 90° to its shortest bond (to Pd)", "isotope": "55Mn", "quadrupole_coupling_size_MHz": 14.9, "highest_NQR_line_MHz": 4.19}, "Mn2": {"Vzz_1e21_V_per_m2": 0.89, "asymmetry": 0.33, "Vzz_axis": "along b", "isotope": "55Mn", "quadrupole_coupling_size_MHz": 7.07, "highest_NQR_line_MHz": 2.08}, "Ni": {"Vzz_1e21_V_per_m2": 1.94, "asymmetry": 0.45, "isotope": "61Ni", "quadrupole_coupling_size_MHz": 7.62, "highest_NQR_line_MHz": 3.94}, "Pd1": {"Vzz_1e21_V_per_m2": -3.47, "asymmetry": 0.33, "isotope": "105Pd", "quadrupole_coupling_size_MHz": 55.3, "highest_NQR_line_MHz": 16.3}, "Pd2": {"Vzz_1e21_V_per_m2": 4.97, "asymmetry": 0.66, "isotope": "105Pd", "quadrupole_coupling_size_MHz": 79.4, "highest_NQR_line_MHz": 22.2}, "Pd3": {"Vzz_1e21_V_per_m2": -3.27, "asymmetry": 0.64, "isotope": "105Pd", "quadrupole_coupling_size_MHz": 52.2, "highest_NQR_line_MHz": 14.7}}}, "ground_state": {"method": "r²SCAN", "program": "our DFT code", "energy_above_hull_meV_per_atom": 51, "magnetic_order": "antiferromagnetic"}, "notes_on_the_results": {"notes": ["By Löwdin's projections, Mn1's d orbitals hold 5.46 electrons, and dxy + dx²−y² − (dxz + dyz)/2 − dz² is +0.02, with z along the axis of Vzz; Mn2's d orbitals hold 5.45 electrons, and dxy + dx²−y² − (dxz + dyz)/2 − dz² is +0.01, with z along the axis of Vzz. These counts move charge from anions to cations, so they compare only between sites with like neighbours, and to about 0.03 electron. A positive imbalance makes Vzz more positive, but uneven p orbitals, which aren't counted, often outweigh it.", "The gradient at Pd1, Pd2 and Pd3 is what is left of large parts that cancel. In our repeats of gradients over 0.3 × 10²¹ V/m² that passed our other checks, our DFT code's and VASP's sizes differed by over a quarter at 3 of 36 sites of Pd and 12 of 55 of Pt.", "At Ni, Pd1, Pd2 and Pd3, a coarser mesh of k-points may change the gradient by up to a quarter, or by 0.04 × 10²¹ V/m² where it is small."]}, "run_times": {"this_property": ["Our DFT code, r²SCAN single point with electric field gradients, 2 runs (20 atoms, spin-polarised): 1.7 min (324 k-points) and 2.2 min (640 k-points) on 16 vCPUs (Intel Xeon).", "Our DFT code, r²SCAN single point (20 atoms, 324 k-points, spin-polarised): 90 s on 16 vCPUs (Intel Xeon).", "Together these used 88 vCPU-minutes."]}}